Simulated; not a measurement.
{"formula": "CdS", "space_group": "P6_3mc", "property": "point defect", "of": {"defect": "S on Cd's site", "site": ["Cd", "2b", "1/3", "2/3", 0.1665]}, "method": {"name": "r²SCAN+rVV10 supercell at one k-point, searched from several starting structures in PBEsol, corrected for its size, and set against HSE06's band edges", "program": "VASP 6.6.1, with our DFT code for the band edges and the permittivity, and pydefect 0.10.1 for the correction"}, "notes": ["Charges from +4 to −2 were calculated, in a supercell of 84 atoms whose images lie 11.0 Å apart. There, at one mean-value k-point, away from Γ, VASP relaxed 29 defect structures with PBEsol, and then, with r²SCAN+rVV10, the best at each charge that the defect held. A relaxation stops, often at its first step in the second functional, once it is predicted to gain under 4 meV more in the first or 8 meV in the second, and that gain is counted. One that runs out of steps may have up to 50 meV left. The size correction (after Kumagai and Oba) uses a static permittivity of 8.8 to 8.9 by axis. Of three sites it is on the one that is lowest at a charge of +4, by 0.09 and 0.16 eV in PBEsol. Its other charges were started only there, and on another site its levels may differ.", "The remaining notes are on the crystal's structure and ground state.", "A crystal with this formula and space group has been made, but this one began from another, predicted structure, and needn't have the same arrangement of atoms.", "The gap in r²SCAN+rVV10 is typically 20 to 30% too narrow, by our tests."], "caution": "Some of these results are doubtful; see the notes after them.", "structure": {"cell": {"a": 4.139, "c": 20.245}, "sites": [["Cd", "2a", 0, 0, 0], ["Cd", "2b", "1/3", "2/3", 0.1665], ["Cd", "2b", "1/3", "2/3", 0.8332], ["S", "2a", 0, 0, 0.1252], ["S", "2b", "1/3", "2/3", 0.2917], ["S", "2b", "1/3", "2/3", 0.9584]], "relaxed_in": "r²SCAN+rVV10", "starting_structure": "a calculated one from the Alexandria database"}, "values": {"host_band_gap_eV": 2.17, "stable_charges": [2, 1, 0, -1, -2], "transition_levels": [{"charges": "+2/+1", "above_valence_band_eV": 0.2, "below_conduction_band_eV": 1.97}, {"charges": "+1/0", "above_valence_band_eV": 0.78, "below_conduction_band_eV": 1.39}, {"charges": "0/-1", "above_valence_band_eV": 1.74, "below_conduction_band_eV": 0.43}, {"charges": "-1/-2", "above_valence_band_eV": 1.85, "below_conduction_band_eV": 0.32}], "formation_energy_with_fermi_level_at_valence_band_top_eV": {"+2": 1.14, "+1": 1.34, "0": 2.11, "-1": 3.85, "-2": 5.7}, "formation_energy_with_fermi_level_in_mid_gap_eV": 2.11, "growth_for_these_energies": {"favours_the_defect": "most", "chemical_potentials_from_elements_at_0_K_eV": {"S": 0.0, "Cd": -1.57}, "in_equilibrium_with": ["elemental S"]}, "opposite_growth": {"chemical_potentials_from_elements_at_0_K_eV": {"S": -1.57, "Cd": 0.0}, "in_equilibrium_with": ["elemental Cd"], "adds_to_formation_energy_eV": 3.14}, "unpaired_electrons": {"+2": 0, "+1": 1, "0": 0, "-1": 1, "-2": 0}, "capture_of_a_carrier": {"charge_before": 1, "captures": "electron", "zero_phonon_line_eV": 1.39, "relaxation_energy_eV": 0.56, "mean_phonon_energy_meV": 22, "huang_rhys_factor": 25.8, "classical_barrier_to_nonradiative_capture_eV": 0.31, "emission_peak_if_radiative_eV": 0.84, "emission_width_at_300_K_eV": 0.41}}, "ground_state": {"method": "r²SCAN+rVV10", "program": "our DFT code", "energy_above_hull_meV_per_atom": 0, "magnetic_order": "none"}, "notes_on_the_results": {"notes": ["Aligned by the mean electrostatic potential, HSE06's valence-band top lies 0.37 eV below r²SCAN+rVV10's, and its conduction-band bottom 0.26 eV above r²SCAN+rVV10's, whose gap is 1.53 eV with the supercell's settings. Unless it is said below, a deep level stays put while those edges move, so its depth changes by that edge's shift.", "At a charge of +2, it has 3 S at 2.11 to 2.19 Å, where Cd had 4 S at 2.53 Å (of which 1 S is now 2.90 Å away). At a charge of +1, with one unpaired electron and 77% of the atoms' spin on three S, it has 2 S at 2.10 Å, where Cd had 4 S at 2.53 Å (of which 2 S are now 2.89 to 2.93 Å away), and lies 0.5 Å off the site. At a charge of 0, it has 3 S at 2.21 to 2.59 Å, where Cd had 4 S at 2.53 Å (of which 1 S is now 3.32 Å away), and lies 0.9 Å off the site. At a charge of −1, with one unpaired electron and 58% of the atoms' spin on one S, it has 1 S at 2.10 Å, where Cd had 4 S at 2.53 Å (of which 3 S are now 2.81 to 3.37 Å away), and lies 1.2 Å off the site. At a charge of −2, it has 1 S at 2.16 Å and 1 Cd at 2.57 Å, where Cd had 4 S at 2.53 Å (of which 3 S are now 3.02 to 3.64 Å away), and lies 1.9 Å off the site, and one S atom has moved 1.2 Å away from the defect's site.", "At a charge of +1 the defect can capture an electron from the conduction-band bottom, which frees 1.39 eV. The atoms then move, by 5.6 amu^½ Å in mass-weighted distance, and give 0.56 eV to phonons, so the emission peaks at 0.84 eV. Of that relaxation, 0.08 eV is the correction for the cell's size, mostly for the ions' polarisation beyond it. The motion and its forces are only those within the cell. By the forces that set off that motion, the phonons' mean energy is 22 meV, and so the Huang–Rhys factor is 26. That makes the band 0.26 eV wide at half its height in the cold, and 0.41 eV at 300 K. The two states' parabolas cross 0.31 eV up, which is the classical barrier to capture without light. Any error in HSE06's gap passes into these energies. Stiff modes rule the phonons' mean energy, so the Huang–Rhys factor is a lower bound. In our tests in GaN, this method's emission peaks were 0.15 to 0.9 eV too low.", "That near the valence-band top, and at so high a charge, (+2/+1) may not lie in the gap at all, given the error of the correction for the cell's size.", "The level (+2/+1) lies inside r²SCAN's own valence band, and would leave the gap if it moved with that edge to HSE06's. The charge −1 is stable by only 0.05 eV, which is within this method's error, so it may not be stable at all. Only the nearest neighbours are listed, so longer bonds may be left out."], "on_the_method": {"known_error": "This sort of defect wasn't checked systematically, but donors' levels deeper than 0.1 eV were 0.4 eV from measured ones on average, and anion vacancies' 0.6 eV; formation energies were 0.5 eV off for Schottky and Frenkel pairs, nearly all in halides, and a like calculation of neutral oxygen vacancies was 0.8 eV off."}}, "run_times": {"this_property": ["Our DFT code, r²SCAN single point, 2 runs (12 atoms): 14 s (72 k-points) and 17 s (162 k-points) on 4 vCPUs (Intel Xeon).", "Our DFT code, r²SCAN single point with band energies, 2 runs (12 atoms, 72 k-points): 14 s (bands at 3 k-points) and 25 s (bands at 32 k-points) on 4 vCPUs (Intel Xeon).", "Our DFT code, HSE06 single point (12 atoms, 72 k-points): 48 s on 16 vCPUs (AMD EPYC).", "Our DFT code, r²SCAN single point with band energies (12 atoms, 98 k-points, bands at 4 k-points): 17 s on 4 vCPUs (AMD EPYC).", "Our DFT code, r²SCAN DFPT Γ-point phonons, permittivity and Born charges with their ground state (12 atoms, 98 k-points, 200-point k-mesh for the density and further k-points of its own for the field's response): 59 s on 16 vCPUs (AMD EPYC).", "pydefect, finite-size charge corrections, 28 runs: 2 to 3 s each on 4 vCPUs (AMD EPYC), summing to 66 s.", "Its runs, timed or not, include those on the perfect crystal, and any on an element, but not those behind its hull of competing phases."]}}